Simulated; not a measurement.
{"formula": "Ba2Au3Zn4Al", "space_group": "P-4m2", "property": "Mössbauer parameters", "of": {"nucleus": "197Au"}, "method": {"name": "r²SCAN", "program": "dft", "known_error": "Those of linear gold(I) were 11 to 38% too small, and those of square-planar gold(III) up to 1.9 mm/s off, most of all where the measured one is near zero."}, "notes": ["Spin–orbit coupling is left out, which can move the gradients at and beside Au. In our tests it moved some heavy elements' by next to nothing, and Bi's in Bi₂Se₃ by over half.", "The line was fitted to shifts from −1.47 to +2.45 mm/s, so one outside that range may be further off."], "values": {"sites": {"Au1": {"isomer_shift_mm_per_s": null, "quadrupole_splitting_mm_per_s": 1.73, "Vzz_1e21_V_per_m2": 16.3, "asymmetry": 0, "Vzz_axis": "along c"}, "Au2": {"isomer_shift_mm_per_s": null, "quadrupole_splitting_mm_per_s": -1.6, "Vzz_1e21_V_per_m2": -14.9, "asymmetry": 0.31, "Vzz_axis": "along c (towards a neighbouring Zn)"}}}, "structure": {"cell": {"a": 4.528, "c": 10.991}, "sites": [["Ba", "2g", 0, 0.5, 0.2511], ["Au", "1a", 0, 0, 0], ["Au", "2g", 0, 0.5, 0.6264], ["Zn", "1c", 0.5, 0.5, 0.5], ["Zn", "1d", 0, 0, 0.5], ["Zn", "2g", 0, 0.5, 0.8748], ["Al", "1b", 0.5, 0.5, 0]], "relaxed_in": "r²SCAN", "starting_structure": "a calculated one from the Alexandria database"}, "ground_state": {"method": "r²SCAN", "program": "dft", "energy_above_hull_meV_per_atom": 60, "magnetic_order": "none"}, "notes_on_the_results": {"notes": ["The parameters are for atoms at rest. Velocities are for the γ ray of 77.3 keV. The splitting has the sign of eQVzz, for the ground level's tabulated quadrupole moment Q of +547 mb (Stone, IAEA, INDC(NDS)-0833, 2021). A site's number counts its element's sites in the structure's order.", "At Au1 the isomer shift comes out as +3.94 mm/s.", "At Au2 the isomer shift comes out as +5.54 mm/s.", "By Löwdin's projections in the DFT code, Au1's d orbitals hold 9.72 electrons, and dxy + dx²−y² − (dxz + dyz)/2 − dz² is −0.01, with z along the axis of Vzz; Au2's d orbitals hold 9.75 electrons, and dxy + dx²−y² − (dxz + dyz)/2 − dz² is −0.01, with z along the axis of Vzz. These counts move charge from anions to cations, so they compare only between sites with like neighbours, and to about 0.03 electron. A positive imbalance makes Vzz more positive, but uneven p orbitals, which aren't counted, often outweigh it.", "The isomer shift is against a source in Pt, from the density at the nucleus by a straight line that is fitted to the measured shifts of 12 sites. It misses those by nearly a fifth of their range, so the shift isn't given as a value."]}, "run_times": {"this_property": ["r²SCAN single point with electric field gradients (10 atoms, 1,690 k-points): 77 s on 4 vCPUs (Intel Xeon).", "r²SCAN single point with electric field gradients on a coarser k-mesh as a check (10 atoms, 784 k-points): 32 s on 4 vCPUs (Intel Xeon).", "r²SCAN single point (10 atoms, 384 k-points): 32 s on 4 vCPUs (AMD EPYC).", "Together these used 9.4 vCPU-minutes."]}}